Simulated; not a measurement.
{"formula": "Na2Er2HfS6", "space_group": "C2/m", "property": "effective masses", "method": {"name": "r²SCAN without spin–orbit coupling or phonons, as the bare bands' conductivity masses, averaged over each edge's carriers at 300 K", "program": "Our DFT code and BoltzTraP2 26.3.1", "known_error": "We have no test with 4f electrons in the core, and in our tests against HSE06 with spin–orbit coupling, r²SCAN's mean masses were 8% off for the electrons of 12 semiconductors and 13% off for the holes of nine, which were mostly too light."}, "notes": ["A carrier's mass is the harmonic mean over directions.", "The distance to the next band is the least at one k-point, among the states within 0.1 eV of the edge.", "Real 4f levels, which are left out, can lie within the gap, and then take the place of a band edge.", "Coordinates of k are in the reciprocal axes of the conventional cell.", "The remaining notes are on the crystal's structure and ground state.", "Er is calculated as trivalent, with its 4f electrons held in the core, so their moment and levels are left out. Its PAW file is pslibrary's, regenerated with an added f projector that was set by agreement with VASP.", "The gap in r²SCAN is usually too narrow, but the 4f levels that are left out, above all Pr's and Tb's, can really lie inside a wide gap, and make the real one narrower still.", "The ground state's values with spin–orbit coupling are our DFT code's without it, plus the changes that VASP finds in r²SCAN, since our DFT code can't add it with our PAW files that hold 4f electrons in the core."], "structure": {"cell": {"a": 6.694, "b": 11.484, "c": 7.034, "beta": 108.49}, "sites": [["Na", "4g", 0, 0.1692, 0], ["Er", "4h", 0, 0.334, 0.5], ["Hf", "2c", 0, 0, 0.5], ["S", "4i", 0.2414, 0, 0.2821], ["S", "8j", 0.2316, 0.1599, 0.7189]], "relaxed_in": "r²SCAN", "starting_structure": "a calculated one from the Alexandria database"}, "values": {"electron_mass_mₑ": 0.65, "electron_masses_by_direction_mₑ": {"along b": 0.51, "at 3° from a": 0.57, "at 3° from the normal to the ab plane": 1.1}, "electron_density_of_states_mass_mₑ": 1.5, "effective_density_of_conduction_states_at_300_K_per_cm3": 4.6e+19, "conduction_bottom_at": "zone-boundary point k = (0, 1, 0)", "distance_to_the_next_conduction_band_eV": 0.28, "hole_mass_mₑ": 0.8, "hole_masses_by_direction_mₑ": {"along b": 0.51, "along a": 0.61, "normal to the ab plane": 8.3}, "hole_density_of_states_mass_mₑ": 1.6, "effective_density_of_valence_states_at_300_K_per_cm3": 5.1e+19, "valence_top_at": "Γ", "distance_to_the_next_valence_band_eV": 0.0}, "ground_state": {"method": "r²SCAN", "program": "our DFT code", "energy_above_hull_meV_per_atom": 7, "magnetic_order_without_4f_moments": "none"}, "run_times": {"this_property": ["Our DFT code, r²SCAN single point with band energies (11 atoms, 32 k-points, bands at 63 k-points): 23 s on 4 vCPUs (Intel Xeon).", "Our DFT code, r²SCAN single point with band energies, 5 runs (11 atoms, 32 k-points): from 7 s (bands at 122 k-points) to 20 s (bands at 320 k-points) on 16 vCPUs (Intel Xeon), summing to 66 s.", "BoltzTraP2, band interpolation and Boltzmann transport (11 atoms, 6 bands, 703 irreducible k-points): 23 s on 4 vCPUs (AMD EPYC).", "Together these used 21 vCPU-minutes."]}}